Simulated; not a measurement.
{"material": "amorphous As₃₁Ge₂₄Se₃₇Te₈", "nominal_atomic_percent": {"As": 31.0, "Ge": 24.0, "Se": 37.0, "Te": 8.0}, "how_its_cells_were_made": "A learned potential (a NEP) cooled 6 melts of about 100 atoms (starting temperature 1200 K) at 0.7 K/ps, under 0.3 GPa, and another, PET-MAD, annealed them. VASP, in r²SCAN+rVV10 without spin, then relaxed each glass's atoms and volume at 0 K. The melts were cooled under a load, which was chosen to bring six trial glasses near their measured densities. So fast a quench leaves more disorder than a real glass has, and the composition may really crystallise or unmix.", "cell": "Number 6 of 6. One cell's values scatter about the glass's.", "atoms_in_the_cell": {"As": 32, "Ge": 25, "Se": 38, "Te": 8}, "structure": {"method": "A learned potential's quench, last relaxed in r²SCAN+rVV10 by our DFT code.", "cubic_cell_side_angstrom": 14.461, "positions_angstrom": {"As": [[3.34, 14.15, 13.61], [5.02, 0.39, 10.06], [9.97, 4.18, 2.7], [12.66, 11.79, 4.89], [12.17, 8.59, 0.79], [2.51, 8.36, 0.56], [14.32, 12.22, 11.31], [8.96, 6.51, 2.94], [0.31, 13.77, 2.5], [13.14, 11.94, 2.47], [10.6, 4.01, 5.08], [2.62, 12.01, 0.3], [12.97, 14.0, 5.96], [1.04, 0.69, 13.62], [6.97, 12.74, 5.62], [13.51, 0.83, 3.93], [3.12, 13.68, 11.17], [1.23, 8.68, 5.76], [14.38, 14.36, 10.03], [12.39, 1.01, 10.84], [2.4, 7.03, 11.81], [1.59, 1.15, 11.25], [0.58, 4.51, 5.06], [1.13, 2.15, 4.73], [0.76, 7.18, 13.64], [12.14, 0.17, 13.26], [3.32, 4.38, 14.24], [1.11, 4.97, 2.62], [2.24, 4.56, 11.93], [14.08, 13.17, 13.55], [9.46, 6.24, 5.34], [1.43, 7.05, 9.51]], "Ge": [[0.39, 10.32, 7.71], [8.97, 2.34, 13.59], [5.37, 2.92, 13.89], [10.23, 11.85, 4.92], [9.62, 8.63, 12.83], [7.22, 5.21, 5.47], [12.47, 4.98, 8.82], [10.38, 4.67, 11.25], [6.01, 5.61, 7.69], [1.88, 10.44, 4.16], [8.23, 10.35, 10.34], [6.82, 14.34, 0.74], [8.31, 12.98, 7.66], [4.28, 12.1, 2.15], [9.46, 8.93, 6.4], [11.99, 5.3, 1.93], [12.7, 5.3, 5.21], [7.06, 8.76, 8.87], [6.1, 1.2, 12.07], [11.81, 12.09, 11.1], [7.2, 1.76, 6.77], [4.3, 2.59, 9.2], [3.24, 8.57, 8.65], [1.7, 12.89, 4.32], [1.9, 4.76, 7.44]], "Se": [[8.34, 1.66, 11.44], [13.78, 3.76, 1.59], [6.35, 13.5, 13.06], [11.06, 3.36, 13.17], [11.23, 13.83, 9.57], [9.42, 9.83, 4.06], [10.48, 3.65, 9.08], [9.08, 0.69, 0.86], [12.6, 6.68, 7.16], [5.33, 1.6, 1.44], [3.48, 10.1, 13.58], [14.19, 8.66, 9.53], [10.27, 9.93, 0.31], [2.31, 2.85, 2.76], [7.32, 2.92, 4.74], [3.41, 7.9, 6.35], [6.6, 3.31, 8.57], [5.57, 0.11, 6.28], [4.16, 4.62, 10.48], [4.11, 10.06, 3.39], [12.27, 6.11, 10.93], [6.95, 9.23, 6.59], [6.67, 12.32, 1.98], [3.76, 13.87, 3.68], [0.3, 10.15, 2.33], [5.12, 8.28, 10.13], [9.05, 0.8, 7.85], [10.64, 12.84, 13.01], [10.21, 11.59, 7.33], [11.37, 6.46, 14.42], [3.08, 2.44, 7.23], [2.59, 10.81, 8.67], [11.49, 1.35, 3.05], [7.56, 10.0, 12.55], [8.87, 13.75, 4.4], [7.4, 12.5, 9.8], [6.6, 6.17, 3.36], [12.82, 6.94, 3.47]], "Te": [[4.55, 6.68, 0.02], [7.94, 5.68, 11.49], [0.97, 13.62, 6.7], [10.82, 9.76, 10.35], [14.3, 3.24, 8.34], [8.43, 6.52, 8.76], [13.66, 9.2, 13.12], [7.52, 4.39, 14.35]]}}, "density": {"method": "The volume that VASP's r²SCAN+rVV10 gave after the learned potential's quench.", "known_error": "It was about 4% under the measured density in 32 chalcogenide glasses and films.", "g_per_cm3": 4.52}, "thermal_conductivity": {"method": "Calculated by the harmonic theory of Allen and Feldman, in r²SCAN+rVV10 without spin, by our plane-wave PAW DFT code. That relaxed the cell's atoms again at its volume, to 0.003 eV/Å, and found its force constants by perturbation theory, at 300 eV and Γ. They were interpolated to 4×4×4 wavevectors, with the long-ranged forces of the Born charges. A mode's diffusivity sums its couplings to the others by the heat flux, and we gave that sum's delta function a Gaussian's standard deviation of 0.42 meV, which is four spacings of the lower half of the modes. The modes have Bose–Einstein statistics, and the structure is frozen at every temperature. Anharmonicity, the long free paths of sound waves, any electrons' heat and a film's interfaces are left out.", "known_error": "It usually reads low, and it failed its check on changes. For about 35 chalcogenide glasses and films at room temperature, it gave a median of about 0.75 of the measured value, and 0.6 to 1.15 for eight in ten. Most bulk selenides read about 0.7, as did Ge₂Sb₂Te₅, the best-measured film, while one laboratory's films and two Te-rich glasses mostly read high. It followed the changes among bulk Ge–Ga–Se glasses, but among like tellurides it did worse than assuming none. Other temperatures are unchecked, and many such glasses soften or crystallise below 600 K.", "at_300_k_w_per_m_k": 0.133, "along_x_y_and_z_at_300_k_w_per_m_k": [0.131, 0.14, 0.127], "by_temperature_w_per_m_k": {"100 K": 0.119, "150 K": 0.127, "200 K": 0.13, "250 K": 0.132, "300 K": 0.133, "400 K": 0.134, "500 K": 0.134, "600 K": 0.134}}, "dielectric_response": {"method": "Perturbation theory in r²SCAN+rVV10 by our DFT code, on one shifted k-point, with the ions' part from the harmonic modes at Γ. One soft mode can dominate that part in a cell.", "known_error": "These weren't checked against measurements, and defect levels in a quenched cell's gap can inflate them. In 99 chalcogenide cells the electronic constant was a median 6% above that of a method in VASP, and the static one 9%. In this cell, the program warned that the k-points may be too few for this response.", "electronic_dielectric_constant": 8.83, "static_dielectric_constant": 12.5, "mean_born_charges_e": {"As": 0.26, "Ge": 1.97, "Se": -1.37, "Te": -0.7}}, "run_times": ["r²SCAN+rVV10 relaxation, perturbation theory with a field and Allen–Feldman sums in our DFT code (103 atoms): 1,231 s on 16 vCPUs (AMD EPYC)."]}